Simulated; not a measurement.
{"formula": "ThTiO4", "space_group": "I4_1/amd", "property": "refractive index and optical absorption", "method": {"name": "r²SCAN by independent particles, moved to HSE06's gap, without excitons, local fields, phonons or spin–orbit coupling", "program": "dft", "known_error": "In our tests on 54 crystals with direct gaps over 1.2 eV, it missed the refractive index measured below the gap by 3% on average, while Abbe numbers were about a quarter too high, and absorption near the edge was often only half the measured."}, "notes": ["The onsets share the error of HSE06's gap. In our tests on 35 oxides of early transition metals to which it gave over 4 eV, HSE06's gap was always wider than the measured one, mostly an edge of absorption, by 1.0 eV on average.", "The remaining notes are on the crystal's structure and ground state.", "In a wide-gap oxide of Ti, V, Nb, Ta, Mo or W, the gap in r²SCAN is typically 0 to 15% below the measured edge of absorption, by our tests."], "caution": "Some of these results are doubtful; see the notes after them.", "values": {"refractive_index_at_long_wavelengths": 1.99, "electronic_permittivity": 3.94, "refractive_index_at_589_nm": 2.02, "refractive_index_at_589_nm_by_polarisation": {"across c": 1.97, "along c": 2.13}, "birefringence_at_long_wavelengths": 0.149, "birefringence_at_589_nm": 0.16, "abbe_number": 37, "onset_of_direct_absorption_at_1_per_μm_eV": 5.86, "onset_above_band_gap_eV": 0.36, "onset_of_direct_absorption_at_10_per_μm_eV": 6.14, "direct_absorption_at_589_nm_per_μm": 0, "efficiency_of_an_ideal_solar_cell_0.5_μm_thick_by_direct_absorption_percent": 0.0}, "structure": {"origin_choice": 2, "cell": {"a": 7.319, "c": 6.678}, "sites": [["Th", "4a", 0, 0.75, 0.125], ["Ti", "4b", 0, 0.25, 0.375], ["O", "16h", 0, 0.0669, 0.1918]], "relaxed_in": "r²SCAN", "starting_structure": "a calculated one, made by putting other elements into a structure from the Materials Project or the Crystallography Open Database and relaxing it with the learned potential PET-OMat"}, "ground_state": {"method": "r²SCAN", "program": "dft", "energy_above_hull_meV_per_atom": 33, "magnetic_order": "none"}, "notes_on_the_results": {"notes": ["Every transition is moved up by 1.18 eV, which makes the least direct gap 5.73 eV, as in HSE06. The band gap in HSE06 is 5.50 eV, and without phonons nothing is absorbed between the two.", "The transition across r²SCAN's least direct gap, at Γ, is forbidden or nearly so: its Kane energy 2|p|²/m is under 0.01 eV. The first transition at that point whose mean Kane energy is 1 eV or more lies 0.47 eV higher.", "Some polarisation reaches 1 per μm at 5.81 eV, and at 5.92 eV all of them do, a spread of 0.11 eV. By axis, it is first reached at 5.81 eV across c and 5.92 eV along c.", "Up to 13 eV, the mean ε₂, smoothed by 0.1 eV, has peaks of 6.5 at 7.9 eV, 6.6 at 8.5 eV and 4.8 at 10.8 eV.", "Spin–orbit coupling, which is left out, narrows the least direct gap by 0.18 eV, and may move the onsets by as much."]}, "run_times": {"this_property": ["HSE06 single point with band energies (12 atoms, 3×3×3 k-mesh, bands at 4 k-points): 5 s on 16 vCPUs (AMD EPYC).", "r²SCAN single point with independent-particle optics (12 atoms, 5×5×5 k-mesh, 120 bands, k·p interpolation between the k-points): 67 s on 4 vCPUs (Intel Xeon).", "r²SCAN single point with independent-particle optics (12 atoms, 5×5×5 k-mesh, 1 k-point for the optics, 58 empty bands): 15 s on 4 vCPUs (Intel Xeon).", "Together these used 6.8 vCPU-minutes."]}}